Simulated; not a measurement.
{"formula": "YGe3", "space_group": "Cmcm", "property": "Bader charges", "method": {"name": "r²SCAN, with Bader's analysis of the density", "program": "our DFT code", "known_error": "In our tests on over 100 crystals, our DFT code's and VASP's mean charges of an element differed by 0.01 e in the median, and by about 0.3 e at most, in perchlorates, where our DFT code's match a calculation with all the electrons."}, "notes": ["Sites are numbered by element in the order of the structure's list, and are given only where an element's atoms differ by 0.05 e or more.", "A Bader charge is not an oxidation state: in a salt it's usually smaller, and in an alloy it also counts how the atoms share the space.", "Our own script averages the atoms' charges, and gives any maximum of the density on a bond between two like atoms of a non-metal or metalloid to those atoms.", "Electrons between the atoms, as in an electride, count as an atom's unless the density has a maximum there."], "values": {"mean_charges_e": {"Y": 1.62, "Ge": -0.54}, "charges_of_unlike_sites_e": {"Ge1": -1.01, "Ge2": -0.31, "Ge3": -0.3}, "mean_basin_volumes_Å3": {"Y": 15.5, "Ge": 22.4}}, "structure": {"cell": {"a": 4.022, "b": 21.1, "c": 3.899}, "sites": [["Y", "4c", 0, 0.0839, 0.25], ["Ge", "4c", 0, 0.4623, 0.25], ["Ge", "4c", 0, 0.6905, 0.25], ["Ge", "4c", 0, 0.8075, 0.25]], "relaxed_in": "r²SCAN", "starting_structure": "a calculated one from the Materials Project"}, "ground_state": {"method": "r²SCAN", "program": "our DFT code", "energy_above_hull_meV_per_atom": 43, "magnetic_order": "none"}, "run_times": {"this_property": ["Our DFT code, r²SCAN single point with Bader charges (8 atoms, 528 k-points): 13 s on 4 vCPUs (AMD EPYC)."]}}